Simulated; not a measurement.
{"step": "Co(iPr-amd)2* → Co(CH3CH(CH3)NC(CH2)NCH(CH3)CH3)(iPr-amd)* + H*", "covered_by": "CH3*, 6 in the cell, or 4.0 a nm²", "abbreviations": {"iPr-amd": "N,N'-diisopropylacetamidinate, C8H17N2"}, "face": "CoSi₂(111)", "about": "Part of a network of reactions for the thermal atomic layer deposition of CoSi2 on itself. The slab was cut from the crystal at rev-vdW-DF2's lattice (a = 5.349 Å), and is 10.7 Å thick, with its lowest 50% of atoms held and Si outermost. In rev-vdW-DF2 it had the lowest surface energy of 18 endings of 9 low-index faces that aren't polar, each in its smallest cell, at chemical potentials midway between those of the film's equilibria with its two neighbouring solids. In rev-vdW-DF2's tests of this slab with Cl, CO and an adatom, a finer k-mesh than the energies' moved an energy of adsorption by up to 0.02 eV (1.6%), a wider cell (where the site was the same) by 0.01 eV (1.2%), and more held layers by 0.09 eV (7.5%), where the percentages are of those energies' mean size.", "method": "Plane-wave PAW DFT in our DFT code. rev-vdW-DF2 made the structures and vibrations, from starts that learned potentials proposed, and r²SCAN+rVV10, optB88-vdW and RPBE are single points on those structures. optB88-vdW is close kin to rev-vdW-DF2, so their agreement shows little. RPBE has no dispersion, so it binds large fragments too weakly, to the slab and to each other. A star marks what is adsorbed. Energies are electronic, with no zero-point energy unless they say so. PET-MAD ran with D3 dispersion. The slab is Co48Si96, with its lowest 72 atoms held, in a cell of 1.49 nm² by 32.5 Å, with a dipole correction. Its k-mesh is 2×2 shifted for structures and 3×3 shifted for energies, which are extrapolated from a Gaussian smearing of 0.2 eV. Each energy had a search for lower electronic states. rev-vdW-DF2's also tested for a magnet, and the other methods have spin only where it found one. In a bond or a structure the slab's atoms are marked (s) and the layer's (l), and z is from the slab's highest atom under the layer alone. Atoms count as bonded within 1.22 times the sum of their covalent radii plus 0.1 Å, and hollows of different stacking aren't told apart. Wavenumbers are with the slab held still, so by the reduced mass the stretch of a bond to one of its atoms is too low, by up to about half where that atom is much the lighter. The layer is held still too, so the stretch of a heavy atom's bond to one of its light atoms can be several times too low. The layer's copies are spectators, and whatever the equation names is added to them. Every structure has that same count, which stay whole on the slab but are arranged anew, and its energy is taken against the layer alone, as its own search arranged it, which needn't be the lowest way. What is added can squeeze the spectators into the rest of a small cell, which can cost more than on a wide face at this coverage. Only a metal atom that is added, bare or in a complex, may bond to spectators, and not if one of its ligands is their like. Any other bond to one counts as another species, and so as another step. Whether such a layer would form, or last at a process's temperature, isn't tested here. Each reactant and product is at its lowest found, in a cell of its own with the whole layer. But Co(iPr-amd)2* was sought by landing the free molecule, so a lower form may lie behind a barrier. A path may pass through such a form, and the values still count from the given one.", "the_layer_alone_in_rev-vdW-DF2": {"copies_by_their_bonds": {"C to 1 Si": 6}}, "search": "The learned potential PET-MAD began 18 scans and 40 guesses with the bonds half made, tried tops in 64 further arrangements of the spectators, and refined the lowest. A further search put DFT's top on the clean face among the spectators. DFT tried only the lowest few paths, and a lower one may exist. Moves between sites, of the spectators too, are taken to be faster than the step.", "known_errors": ["Against 15 barriers of small molecules on Ru, Rh, Ir and NiAl, derived from measurements (three are those of functionals that match molecular beams, one of them RPBE), the mean absolute error was 0.41 eV (46% of the mean size) in rev-vdW-DF2, 0.50 (55%) in r²SCAN+rVV10, 0.35 (39%) in optB88-vdW and 0.16 (18%) in RPBE. On average rev-vdW-DF2 put the 7 from the gas 0.56 eV (77%) too low, the 5 splittings on the surface 0.29 eV (31%) too low and the 3 recombinations 0.28 eV (22%) too high. In rev-vdW-DF2, 29 differences between them of over 0.2 eV (0.87 on average) were 58% off, and 86% had the right sign. So rev-vdW-DF2 missed our pass mark (0.2 eV and 25%, with differences under 50% off and 85% right in sign). RPBE met it. Trends between faces are barely tested. No measured case had a halogen, a precursor or a large ligand, or was on Mo or a silicide.", "In all 26 whole reactions that were checked against tabulated enthalpies (of metal halides, carbonyls and RuO₄), all four methods put the way from the gaseous precursor to the film too far uphill, by a mean 1.6 to 1.9 eV a molecule (47% to 57% of the mean size). Their spread doesn't show this error, and how it's shared among the steps is unknown.", "That check is of clean faces. Among spectators only two values were checked, water's binding among O on Ru and CO's barrier to burning among O on Rh (with 0.44 of a layer, against the measured 0.5), and the mean absolute error was 0.18 eV (20% of the mean size) in rev-vdW-DF2, 0.33 (37%) in r²SCAN+rVV10, 0.18 (21%) in optB88-vdW and 0.27 (30%) in RPBE. These are too few for a pass.", "A lower arrangement may exist. A fragment that is no step's reactant has seldom had such a start.", "Of 161 random states and tops on covered faces, a search twice as long from another seed found one lower by over 0.1 eV for 29 (18%), by 1.12 eV at most, and only a higher one for 25. It found one for 1 of the 2 that had none.", "In 14 random cases with no spin in the narrower cells, VASP's r²SCAN+rVV10 gave the saddles' heights over their two ends within 0.008 eV of this program's on average (1.0% of their mean size), and 0.04 eV at worst."], "outcome": "The top is a saddle that was converged on DFT's forces, with a negative curvature along its mode. DFT relaxations from its two sides gave the structures before and after it. Those could stop at 0.05 eV/Å, so either may be a shelf and no true minimum.", "top_above_the_reactants_eV": {"covered": {"rev-vdW-DF2": 1.37, "r²SCAN+rVV10": 1.48, "optB88-vdW": 1.33, "RPBE": 2.26, "range": "0.93 eV, 58% of their mean size (0.15 eV without RPBE)"}}, "top_above_the_free_molecule_eV": {"covered": {"rev-vdW-DF2": 0.06, "r²SCAN+rVV10": 0.55, "optB88-vdW": -0.38, "RPBE": 2.87, "range": "3.25 eV, 337% of their mean size (0.93 eV without RPBE)", "signs": "differ"}}, "rates": {"about": "By transition-state theory, at kT/h over the highest in free energy of the top and the two sides, with no tunnelling, diffusion or count of equivalent paths. Where two fragments meet, a constant is per site, and is to be multiplied by both coverages. The adsorbate's atoms vibrate harmonically on a rigid slab, with imaginary modes and those under 50 cm⁻¹ raised to that, which understates the entropy of what is loosely bound. They leave out the layer's own vibrations and the entropy of its arrangements. The products apart have no energy here, so no rise to them is counted.", "°C": [200, 300, 400], "forward": {"rev-vdW-DF2_zero_point_change_to_the_top_eV": -0.21, "rev-vdW-DF2_prefactor_over_the_top_at_300_°C_per_s": "8.9e+11", "log10_rate_constant_per_s": {"rev-vdW-DF2": [-0.5, 1.7, 3.3], "r²SCAN+rVV10": [-1.6, 0.8, 2.5], "optB88-vdW": [0.0, 2.1, 3.6], "RPBE": [-10.0, -6.1, -3.4], "range": [10.0, 8.2, 7.0], "range_without_RPBE": [1.6, 1.3, 1.1]}}, "from_the_gas": {"about": "Of an ideal gas that is trapped at every collision, and then either leaves or takes this step, on 15 sites a nm². It assumes a free way to where the path begins, which may be a ready hole in the layer, so the real chance may be orders of magnitude lower.", "collisions_per_site_and_s_at_10_Pa": [4400.0, 4000.0, 3700.0], "log10_chance_per_collision_if_the_way_in_is_free": {"rev-vdW-DF2": [-6.5, -6.6, -6.5], "r²SCAN+rVV10": [-11.7, -10.8, -10.2], "optB88-vdW": [-1.8, -2.7, -3.2], "RPBE": [-36.4, -31.2, -27.5], "range": [34.6, 28.5, 24.3], "range_without_RPBE": [9.9, 8.1, 7.0]}}}, "in_rev-vdW-DF2": {"apart": {"Co(iPr-amd)2*": "it lies clear of the slab"}, "along_the_path": {"before": {"eV_against_the_top_on_the_structures_mesh": -1.24, "parting_C29–H32_Å": 1.11, "bonded": "it lies clear of the slab"}, "top": {"eV_against_the_top_on_the_structures_mesh": 0.0, "parting_C29–H32_Å": 1.74, "bonded": "H to 1 Co"}, "after": {"eV_against_the_top_on_the_structures_mesh": -0.95, "parting_C29–H32_Å": 2.93, "bonded": "C to 1 Si; H to 1 Co and 1 Si"}}, "at_the_top": {"bonds_to_the_slab_Å": {"H32–Co(s)": [1.76]}, "own_bonds_Å": {"Co1–C6": 2.37, "C2–C6": 1.5, "Co1–N7": 1.92, "C6–N7": 1.34, "N7–C8": 1.46, "C8–C10": 1.53, "C8–C14": 1.53, "Co1–N18": 1.91, "C6–N18": 1.34, "N18–C19": 1.46, "C19–C21": 1.53, "C19–C25": 1.53, "Co1–C33": 2.36, "C29–C33": 1.4, "Co1–N34": 1.87, "C33–N34": 1.36, "N34–C35": 1.46, "C35–C37": 1.52, "C35–C41": 1.54, "Co1–N45": 1.85, "C33–N45": 1.38, "N45–C46": 1.46, "C46–C48": 1.53, "C46–C52": 1.53}, "bader_charge_e": -0.1, "bader_charges_e": {"Co1": 1.02, "C2": 0.01, "C6": 1.0, "N7": -1.13, "C8": 0.39, "C10": 0.02, "C14": 0.02, "N18": -1.12, "C19": 0.39, "C21": 0.02, "C25": 0.03, "C29": -0.11, "C33": 0.85, "N34": -1.08, "C35": 0.37, "C37": 0.02, "C41": 0.02, "N45": -1.04, "C46": 0.38, "C48": 0.02, "C52": 0.01}, "work_function_eV": {"the_layer_alone": 4.39, "with_it": 3.72}, "moment_of_the_cell_μB": 1.57, "wavenumbers_cm-1": "905i 36 41 43 50 55 58 62 69 74 75 83 86 97 108 115 131 139 153 164 171 182 198 212 219 222 235 237 238 246 257 260 264 271 297 301 310 316 380 381 398 398 412 422 438 445 465 480 517 530 535 538 542 628 667 679 770 783 811 819 831 853 862 887 896 899 900 902 905 912 915 921 921 925 936 990 993 1001 1057 1068 1101 1104 1104 1107 1122 1125 1144 1146 1156 1159 1193 1212 1284 1295 1298 1309 1311 1317 1327 1332 1338 1339 1341 1343 1346 1354 1359 1363 1364 1370 1380 1404 1418 1424 1426 1426 1428 1428 1432 1434 1436 1437 1438 1442 1448 1450 1452 1453 1455 1464 1468 1497 2833 2886 2929 2931 2932 2937 2938 2941 2948 2949 2951 2953 2963 2996 2996 2999 3004 3005 3005 3006 3008 3008 3009 3010 3011 3011 3013 3024 3027 3045 3059 3077 3160", "to_the_nearest_spectators_Å": ["H31–H(l) 2.10", "H22–H(l) 2.27", "H24–H(l) 2.31"]}}, "notes": ["Each method takes the free molecule at its own lowest spin, with 1 unpaired electron in rev-vdW-DF2, but 3 in r²SCAN+rVV10 and 3 in RPBE. On the surface they all began from rev-vdW-DF2's spin, so one that favours another may bind it too weakly, by up to several tenths of an eV.", "Co(iPr-amd)2* is bound differently on the clean face (Co to 1 Co and 1 Si; N to 1 Si (×2)), so the two faces' values are of unlike states.", "The two faces' tops are bound in unlike ways, so their difference includes a change of path.", "In RPBE the reactant lies above the free molecule at this structure, so barriers and rates from that state mean little there."], "run_times": ["a search for a fragment's layers with the learned potential PET-MAD (224 atoms): 6,232 s on 16 vCPUs (AMD EPYC).", "anneals by molecular dynamics, and relaxations with a learned potential, and not DFT (168 atoms): 100 s on one shared H100.", "relaxations with a learned potential, and not DFT (168 atoms): 1 s on one shared H100.", "rev-vdW-DF2 relaxation of a slab in our DFT code, 5 runs (168 atoms): 196 to 982 s each on 16 vCPUs (AMD EPYC, Intel Xeon).", "rev-vdW-DF2 single point on a slab in our DFT code, with a search for lower electronic states, 3 runs (168 atoms): 81 to 915 s each on 16 vCPUs (AMD EPYC, Intel Xeon).", "a search for a fragment's poses with the learned potential PET-MAD (199 atoms): 2,814 s on 16 vCPUs (AMD EPYC).", "a search for a step's saddles with the learned potential PET-MAD, 3 runs (199 to 223 atoms): 3,293 to 5,264 s each on 16 vCPUs (AMD EPYC, Intel Xeon).", "a search for a fragment's poses among spectators with the learned potential PET-MAD (223 atoms): 1,508 s on 16 vCPUs (AMD EPYC).", "rev-vdW-DF2 search for a saddle and its ends in our DFT code, with the learned potential PET-MAD choosing the steps (223 atoms): 5,030 s on 16 vCPUs (AMD EPYC).", "r²SCAN+rVV10 single point on a slab in our DFT code, with a search for lower electronic states (168 atoms): 334 s on 16 vCPUs (AMD EPYC).", "optB88-vdW single point on a slab in our DFT code, with a search for lower electronic states (168 atoms): 110 s on 16 vCPUs (AMD EPYC).", "RPBE single point on a slab in our DFT code, with a search for lower electronic states (168 atoms): 176 s on 16 vCPUs (Intel Xeon).", "rev-vdW-DF2 single point on a slab in our DFT code, with a search for lower electronic states (223 atoms): 428 s on 32 vCPUs (AMD EPYC).", "r²SCAN+rVV10 single point on a slab in our DFT code, with a search for lower electronic states (223 atoms): 628 s on 32 vCPUs (AMD EPYC).", "optB88-vdW single point on a slab in our DFT code, with a search for lower electronic states (223 atoms): 319 s on 32 vCPUs (AMD EPYC).", "RPBE single point on a slab in our DFT code, with a search for lower electronic states (223 atoms): 802 s on 32 vCPUs (Intel Xeon).", "rev-vdW-DF2 force constants of an adsorbate by finite differences in our DFT code, 10 runs (223 atoms): 1,705 to 6,973 s each on 16 vCPUs (AMD EPYC, Intel Xeon)."]}